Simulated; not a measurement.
{"formula": "MnSb4Se7", "space_group": "C2/m", "property": "infrared spectrum", "method": {"name": "r²SCAN+rVV10, from the harmonic vibrations at Γ and the Born charges, with those charges from Berry phases, and with the electronic permittivity in PBEsol+U (U = 3.9 eV on Mn)", "program": "dft", "known_error": "In our tests of r²SCAN on 200 measured infrared and Raman lines of 41 crystals, half of the frequencies were within 1.6% and nine in ten within 7%, soft ones worst, but no intensity was compared with a measurement; none of those tests was on a magnet."}, "notes": ["By symmetry, the optical modes are 10Ag + 5Bg, seen in Raman spectra alone; and 6Au + 12Bu, seen in infrared spectra alone.", "Only a few kinds of bond are examined in naming a mode's motion, so it may also stretch others.", "The lines are at their harmonic, transverse frequencies, and a negative one is imaginary. Stability away from Γ wasn't calculated. Intensities are areas, averaged over directions and for a mole of the formula as it's written. A relative one has the largest as 100, and is null where symmetry forbids the line. Brackets give the direction of the field that is absorbed. Only the main shares of the kinetic energy are given.", "The values leave out spin–orbit coupling.", "The remaining notes are on the crystal's structure and ground state.", "A non-collinear magnetic order, of which none was calculated, may be lower.", "Without a U, the gap in r²SCAN+rVV10 of a compound with moments on an open d shell can be several times too narrow.", "With spin–orbit coupling a gap in r²SCAN+rVV10 is usually too narrow, so it needn't be nearer the real one than the gap without.", "r²SCAN+rVV10 can choose the wrong magnetic order, or give one to a crystal that really has none."], "caution": "Some of these results are doubtful; see the notes after them.", "structure": {"cell": {"a": 13.26, "b": 4.017, "c": 12.392, "beta": 105.37}, "sites": [["Mn", "2a", 0, 0, 0], ["Sb", "4i", 0.1244, 0, 0.4365], ["Sb", "4i", 0.3277, 0, 0.1554], ["Se", "2d", 0, 0.5, 0.5], ["Se", "4i", 0.0261, 0, 0.8007], ["Se", "4i", 0.2599, 0, 0.6414], ["Se", "4i", 0.3504, 0, 0.9508]], "relaxed_in": "r²SCAN+rVV10", "starting_structure": "a calculated one, made by putting other elements into a structure from the Materials Project or the Crystallography Open Database and relaxing it with the learned potential PET-OMat"}, "values": {"infrared_active_lines": 18, "strongest_line_cm-1": null, "as_calculated_for_the_unstable_structure": {"strongest_line_cm-1": null, "its_intensity_km_per_mol": null, "total_intensity_km_per_mol": 8584, "highest_polar_longitudinal_frequency_cm-1": 233, "lines": [{"frequency_cm-1": -37, "symmetry": "Au (∥ b)", "relative_intensity": 100, "raman_active": false, "kinetic_energy": "Se 55%, Sb 45%", "motion": "stretches Sb–Se"}, {"frequency_cm-1": 12, "symmetry": "Bu (⊥ b)", "relative_intensity": 3, "raman_active": false, "kinetic_energy": "Se 74%, Sb 23%"}, {"frequency_cm-1": 22, "symmetry": "Au (∥ b)", "relative_intensity": 0, "raman_active": false, "kinetic_energy": "Sb 57%, Se 40%"}, {"frequency_cm-1": 38, "symmetry": "Bu (⊥ b)", "relative_intensity": 13, "raman_active": false, "kinetic_energy": "Se 57%, Sb 41%"}, {"frequency_cm-1": 39, "symmetry": "Bg", "relative_intensity": null, "raman_active": true, "kinetic_energy": "Sb 85%"}, {"frequency_cm-1": 45, "symmetry": "Bu (⊥ b)", "relative_intensity": 13, "raman_active": false, "kinetic_energy": "Sb 60%, Se 40%"}, {"frequency_cm-1": 64, "symmetry": "Ag", "relative_intensity": null, "raman_active": true, "kinetic_energy": "Sb 70%, Se 30%"}, {"frequency_cm-1": 72, "symmetry": "Au (∥ b)", "relative_intensity": 16, "raman_active": false, "kinetic_energy": "Sb 43%, Se 39%, Mn 18%", "motion": "stretches Sb–Se"}, {"frequency_cm-1": 75, "symmetry": "Ag", "relative_intensity": null, "raman_active": true, "kinetic_energy": "Se 51%, Sb 49%"}, {"frequency_cm-1": 76, "symmetry": "Bu (⊥ b)", "relative_intensity": 7, "raman_active": false, "kinetic_energy": "Se 58%, Mn 24%, Sb 18%"}, {"frequency_cm-1": 81, "symmetry": "Bg", "relative_intensity": null, "raman_active": true, "kinetic_energy": "Sb 92%"}, {"frequency_cm-1": 87, "symmetry": "Ag", "relative_intensity": null, "raman_active": true, "kinetic_energy": "Sb 67%, Se 33%"}, {"frequency_cm-1": 97, "symmetry": "Au (∥ b)", "relative_intensity": 28, "raman_active": false, "kinetic_energy": "Mn 65%, Se 31%", "motion": "stretches Mn–Se"}, {"frequency_cm-1": 103, "symmetry": "Bu (⊥ b)", "relative_intensity": 44, "raman_active": false, "kinetic_energy": "Se 64%, Sb 31%", "motion": "stretches Sb–Se"}, {"frequency_cm-1": 109, "symmetry": "Bg", "relative_intensity": null, "raman_active": true, "kinetic_energy": "Se 99%"}, {"frequency_cm-1": 113, "symmetry": "Ag", "relative_intensity": null, "raman_active": true, "kinetic_energy": "Se 88%"}, {"frequency_cm-1": 115, "symmetry": "Bg", "relative_intensity": null, "raman_active": true, "kinetic_energy": "Se 92%", "motion": "stretches Sb–Se"}, {"frequency_cm-1": 119, "symmetry": "Bu (⊥ b)", "relative_intensity": 7, "raman_active": false, "kinetic_energy": "Mn 63%, Se 32%", "motion": "stretches Mn–Se"}, {"frequency_cm-1": 124, "symmetry": "Ag", "relative_intensity": null, "raman_active": true, "kinetic_energy": "Se 56%, Sb 44%"}, {"frequency_cm-1": 137, "symmetry": "Bg", "relative_intensity": null, "raman_active": true, "kinetic_energy": "Se 85%", "motion": "stretches Sb–Se"}, {"frequency_cm-1": 137, "symmetry": "Bu (⊥ b)", "relative_intensity": 0, "raman_active": false, "kinetic_energy": "Se 68%, Mn 17%"}, {"frequency_cm-1": 140, "symmetry": "Au (∥ b)", "relative_intensity": 3, "raman_active": false, "kinetic_energy": "Se 85%"}, {"frequency_cm-1": 145, "symmetry": "Ag", "relative_intensity": null, "raman_active": true, "kinetic_energy": "Se 62%, Sb 38%", "motion": "stretches Sb–Se"}, {"frequency_cm-1": 146, "symmetry": "Au (∥ b)", "relative_intensity": 2, "raman_active": false, "kinetic_energy": "Se 100%", "motion": "stretches Sb–Se"}, {"frequency_cm-1": 160, "symmetry": "Ag", "relative_intensity": null, "raman_active": true, "kinetic_energy": "Se 97%"}, {"frequency_cm-1": 162, "symmetry": "Bu (⊥ b)", "relative_intensity": 0, "raman_active": false, "kinetic_energy": "Se 98%", "motion": "stretches Sb–Se"}, {"frequency_cm-1": 169, "symmetry": "Bu (⊥ b)", "relative_intensity": 20, "raman_active": false, "kinetic_energy": "Se 63%, Sb 35%", "motion": "stretches Sb–Se"}, {"frequency_cm-1": 181, "symmetry": "Ag", "relative_intensity": null, "raman_active": true, "kinetic_energy": "Se 57%, Sb 43%", "motion": "stretches Sb–Se"}, {"frequency_cm-1": 188, "symmetry": "Ag", "relative_intensity": null, "raman_active": true, "kinetic_energy": "Se 58%, Sb 42%", "motion": "stretches Sb–Se"}, {"frequency_cm-1": 191, "symmetry": "Bu (⊥ b)", "relative_intensity": 10, "raman_active": false, "kinetic_energy": "Se 55%, Sb 39%", "motion": "stretches Sb–Se"}, {"frequency_cm-1": 200, "symmetry": "Ag", "relative_intensity": null, "raman_active": true, "kinetic_energy": "Se 67%, Sb 33%", "motion": "stretches Sb–Se"}, {"frequency_cm-1": 212, "symmetry": "Bu (⊥ b)", "relative_intensity": 0, "raman_active": false, "kinetic_energy": "Se 57%, Sb 35%", "motion": "stretches Sb–Se"}, {"frequency_cm-1": 227, "symmetry": "Bu (⊥ b)", "relative_intensity": 6, "raman_active": false, "kinetic_energy": "Mn 60%, Se 33%", "motion": "stretches Mn–Se"}]}}, "ground_state": {"method": "r²SCAN+rVV10", "program": "dft", "energy_above_hull_meV_per_atom": 14, "magnetic_order": "antiferromagnetic"}, "notes_on_the_results": {"notes": ["Those differ slightly, which adds to the error of any difference between the runs, and can by itself fail a check.", "HSE06 gave no electronic permittivity. One of its runs stopped before its end. So PBEsol stood in for HSE06, with a U of 3.9 eV on Mn. In our tests PBEsol+U's value was 8 to 34% above HSE06's in seven magnets, and 81% in one with a narrow gap, so it doesn't compare well with another crystal's in HSE06.", "The mode at 37i cm⁻¹ would give the strongest line if its frequency were real. No line or strength counts as a value, since the structure is unstable.", "The Born charges, as means over directions and each element's atoms, are 2.93 for Mn, 5.74 for Sb and −3.70 for Se. A line's dipole needn't follow from the mean Born charges, since their principal values run from 1.50 to 4.25 for Mn, from 3.26 to 9.33 for Sb and from −8.58 to −1.01 for Se.", "An imaginary frequency means that in r²SCAN+rVV10 the crystal would distort along that vibration. Moving the atoms along the vibration at 37i cm⁻¹ would lower the space group to C2.", "The remaining notes are on the crystal's structure and ground state.", "The ground state's band edges weren't searched for again with spin–orbit coupling, so its gap with that may be too wide."]}, "run_times": {"this_property": ["r²SCAN+rVV10 finite-difference Γ-point phonons with their ground state (24 atoms, 60 k-points, spin-polarised): 84 min on 16 vCPUs (AMD EPYC).", "r²SCAN+rVV10 single point with Berry-phase polarisation, 22 runs (24 atoms, 243 k-points, spin-polarised): 11 to 44 min each on 32 vCPUs, summing to 8.9 h.", "r²SCAN+rVV10 single point with Berry-phase polarisation, 3 runs (24 atoms, 243 k-points, spin-polarised): 1.7 to 2.4 min each on one H100 GPU, summing to 6.5 min.", "HSE06 single point (24 atoms, 20 k-points, spin-polarised): 1.7 min on 16 vCPUs (AMD EPYC).", "HSE06 DFPT permittivity and Born charges with their ground state, unfinished (24 atoms, 20 k-points, spin-polarised): 15 h on 32 vCPUs (Intel Xeon).", "PBEsol+U single point, 3 runs (24 atoms, spin-polarised): from 10 s (10 k-points, light settings) to 23 s (20 k-points) on 4 vCPUs (Intel Xeon 6975P-C), summing to 49 s.", "PBEsol+U single point, 2 runs (24 atoms, spin-polarised): 6 s (10 k-points, light settings) and 14 s (60 k-points) on 16 vCPUs (AMD EPYC).", "PBEsol+U search for the lowest filling of the orbitals, 2 runs (24 atoms, 10 k-points, spin-polarised, light settings): 29 to 78 s each on 4 vCPUs.", "PBEsol+U single point with band energies, 2 runs (24 atoms, 60 k-points, spin-polarised): 78 s (bands at 20 k-points) and 5.3 min (bands at 82 k-points) on 4 vCPUs (Intel Xeon).", "PBEsol+U single point with band energies (24 atoms, 60 k-points, bands at 48 k-points, spin-polarised): 2.9 min on 16 vCPUs (Intel Xeon).", "PBEsol+U DFPT permittivity and Born charges with their ground state (24 atoms, 60 k-points, spin-polarised): 39 min on 32 vCPUs (AMD EPYC).", "PBEsol+U DFPT permittivity and Born charges with their ground state (24 atoms, 300 k-points, further k-points of its own for the field's response, spin-polarised): 53 min on 16 vCPUs (Intel Xeon).", "Together these used 825 vCPU-hours and 6.5 min of an H100."]}}